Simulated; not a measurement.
{"formula": "RbCoF3", "space_group": "Pm-3m", "property": "a calculation that gave no result", "of": "the electronic and static permittivities, Born charges and optical vibrations at Γ", "method": {"name": "the dielectric response, starting from the crystal as relaxed in HSE06", "program": "our DFT code", "in_general": "Perturbation theory gives the electronic permittivity and, except in most magnets, the Born charges. Where it can't take the ground state's functional, another stands in. Harmonic vibrations give the ions' part. Against measurements, r²SCAN's electronic permittivity was typically 5% off (HSE06's 2%), at worst 31% high or 66% low, and the top frequency 3%. Across 120 crystals, r²SCAN's static permittivity was typically 4% off below 20, and 21% above. Our DFT code gives the electrons' response and force constants. A repeat uses VASP. Our own scripts take slopes where runs give only forces or Berry phases, impose symmetry and sum rules, find the modes, and apply Gonze and Lee's formulas."}, "notes": ["Its times may leave out other runs that it had begun."], "structure": {"cell": {"a": 4.144}, "sites": [["Rb", "1a", 0, 0, 0], ["Co", "1b", 0.5, 0.5, 0.5], ["F", "3c", 0, 0.5, 0.5]], "relaxed_in": "HSE06", "starting_structure": "a calculated one from the Materials Cloud three-dimensional crystals database, as copied in the data set Massive Atomic Diversity"}, "notes_on_the_results": {"notes": ["It stopped with an error."]}, "run_times": {"this_calculation": ["Our DFT code, HSE06 single point (10 atoms, 3×3×3 k-mesh, spin-polarised): 1.7 min on 16 vCPUs (AMD EPYC).", "Our DFT code, HSE06 DFPT Γ-point phonons with their ground state, stopped by an error (10 atoms, 3×3×3 k-mesh, spin-polarised): 20 s on 16 vCPUs (AMD EPYC).", "Together these used 32 vCPU-minutes."]}}